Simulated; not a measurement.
{"formula": "EuBiW2O9", "space_group": "Pnma", "property": "relaxed structure and ground state", "method": {"name": "PBEsol", "program": "VASP 6.6.1", "in_general": "The crystal is relaxed with density functional theory in VASP, a plane-wave PAW code, using PBEsol, a GGA functional, with spin. DFT starts from a learned potential's guess (PET-MAD or PET-OMat) where that lies near the starting structure, and from the starting structure too where the guess goes far. A few collinear magnetic orders are tried wherever a moment survives, and the relaxation keeps the starting symmetry unless such an order lowers it. All this is at 0 K, for perfectly ordered crystals, without zero-point energy, spin–orbit coupling, a Hubbard U or long-range dispersion forces. VASP gives the energies, forces and stresses, and our own optimiser moves the atoms and the cell, with the stress corrected for the finite cutoff.", "caveats": ["The ground state's runs didn't search the filling of the open d or f shell, so a state of lower energy, perhaps with a gap, may have been missed."]}, "caution": "Some of these results are doubtful; see the notes after them.", "values": {"volume_Å3_per_atom": 13.97, "density_g_per_cm3": 7.98, "formation_energy_eV_per_atom": -2.242, "band_gap_eV": 0.0, "magnetic_order": "antiferromagnetic", "net_spin_moment_μB_per_formula_unit": 0.0, "largest_atomic_spin_moment_μB": 5.95}, "structure": {"cell": {"a": 32.549, "b": 5.664, "c": 3.941}, "sites": [["Eu", "4c", 0.1674, 0.25, 0.2374], ["Bi", "4c", 0.0268, 0.25, 0.7793], ["W", "4c", 0.2941, 0.25, 0.297], ["W", "4c", 0.4214, 0.25, 0.7907], ["O", "4c", 0.2402, 0.25, 0.2314], ["O", "4c", 0.2981, 0.25, 0.7528], ["O", "4c", 0.4276, 0.25, 0.249], ["O", "8d", 0.0288, 0.5198, 0.2411], ["O", "8d", 0.1121, 0.5031, 0.2394], ["O", "8d", 0.1785, 0.0261, 0.7351]], "relaxed_in": "PBEsol", "starting_structure": "a measured one from the Crystallography Open Database", "before_relaxation": {"space_group": "Pnma", "cell": {"a": 32.295, "b": 5.652, "c": 3.985}, "sites": [["Eu", "4c", 0.1667, 0.25, 0.2364], ["Bi", "4c", 0.0276, 0.25, 0.794], ["W", "4c", 0.294, 0.25, 0.3002], ["W", "4c", 0.422, 0.25, 0.7976], ["O", "4c", 0.2414, 0.25, 0.226], ["O", "4c", 0.2984, 0.25, 0.742], ["O", "4c", 0.4269, 0.25, 0.243], ["O", "8d", 0.0281, 0.5237, 0.2357], ["O", "8d", 0.1114, 0.5047, 0.2329], ["O", "8d", 0.1788, 0.0254, 0.7294]]}}, "measured": ["The calculation began from the structure of COD 7016236 (Li et al., Dalton Transactions, 2011, doi:10.1039/c1dt10460h)."], "notes_on_the_results": {"notes": ["Relaxed EuBiW₂O₉: space group Pnma, 52 atoms in the primitive cell, 13.97 Å³ per atom, 7.98 g/cm³", "Neighbours: Eu has 7 O at 2.30 to 2.38 Å [2 more O at 3.05 Å]. Bi has 6 O (2 at 2.23, 2 at 2.38 and 2 at 2.62 Å). W1 has 5 O (4 at 1.77 to 1.82 and 1 at 2.15 Å) [WO₅ trigonal bipyramid]. W2 has 6 O (3 at 1.79 to 1.82 and 3 at 2.09 to 2.14 Å) [WO₆ octahedron, uneven bonds, angles 77 to 103°]. O1 and O5 have 1 W at 1.77 to 1.79 Å and 1 Eu at 2.30 to 2.37 Å. O2 and O3 have 2 W (1 at 1.80 to 1.82 and 1 at 2.14 to 2.15 Å) (168 to 172° apart). O4 has 1 W at 2.09 Å and 3 Bi (1 at 2.23, 1 at 2.38 and 1 at 2.62 Å). O6 has 1 W at 1.82 Å and 2 Eu at 2.36 and 2.38 Å. The shortest Bi–W distance is 3.44 Å, Eu–W 3.55 Å, Bi–Bi 3.75 Å, Eu–Eu 3.94 Å and W–W 3.94 Å.", "DFT ends in this structure both from the starting structure and from a learned potential's guess.", "Formation energy: −2.242 eV per atom, from hcp Eu (space group P6_3/mmc, ferromagnetic in PBEsol; PBEsol puts this form 12 meV per atom lower than bcc Eu), rhombohedral Bi (space group R-3m), bcc W (space group Im-3m) and O₂ molecules.", "A moment of about 6 μB marks Eu as trivalent, or nearly so. The real trivalent ion has no moment in its ground state, since its orbital moment, which is left out here, cancels its spin. Functionals also tend to put its one empty majority-spin 4f level too low, which can make a gap far too narrow.", "Magnetism: undecided, since a doubled cell would be over our limit of 80 atoms, and so spins that are one cell apart couldn't be opposed, as in Eu–Eu pairs at 3.94 Å. The results here are for the lowest order that was found without doubling the cell, which is antiferromagnetic, with no net moment. Spins are parallel out to 5.66 Å, and opposed in all of the Eu–Eu pairs at 6.39 Å and in none at 6.90 Å. The spins form alternating (100) layers, 5.4 to 10.9 Å apart. The moments within atomic spheres, whose radii are about 0.4 of each atom's shortest bond and so grow with it, are Eu ±5.95, O6 ±0.03 μB.", "This is the lowest state found from six collinear starts. On the structure relaxed from parallel spins, rougher runs with fewer k-points give the states these energies in meV per Eu, by the share of Eu–Eu pairs that are opposed: this order (all at 6.39 Å and all at 11.44 Å), −1.4; parallel, 0; none at 6.39 Å and all at 11.44 Å, +0.3.", "Band gap (PBEsol): none, or under 0.05 eV. Its Fermi level lies about 0.2 eV below a gap of about 2.4 eV, with 4 holes between them for every 52 atoms. The density of states at the Fermi level, averaged over about 0.1 eV, is 0.74 per eV per atom. But PBEsol puts europium's filled 4f states too high, which often closes a gap. The electrons here nearly fill whole bands, so the real crystal may well be a semiconductor."], "on_the_method": {"caveats": ["A moment of about 6 μB marks Eu as trivalent, or nearly so. The real trivalent ion has no moment in its ground state, since its orbital moment, which is left out here, cancels its spin. Functionals also tend to put its one empty majority-spin 4f level too low, which can make a gap far too narrow.", "The density of states at the Fermi level, averaged over about 0.1 eV, is 0.74 per eV per atom. But PBEsol puts europium's filled 4f states too high, which often closes a gap."]}}, "run_times": {"this_calculation": ["The learned potential PET-OMat, first guess at the structure, which DFT may not use (52 atoms): 15 s on 4 vCPUs (AMD EPYC).", "VASP, PBEsol single point, 9 runs (52 atoms, spin-polarised): from 47 min (18 k-points, light settings) to 4.6 h (35 k-points, light settings) on 32 vCPUs, summing to 23 h.", "The learned potential PET-OMat, finite-difference Hessian to precondition DFT's relaxation, 3 runs (52 atoms): 16 to 18 s each on 4 vCPUs (AMD EPYC), summing to 52 s.", "VASP, PBEsol relaxation, 3 runs (52 atoms, spin-polarised): from 4.9 h (36 k-points, 5 steps) to 7.6 h (20 k-points, 6 steps) on 32 vCPUs (AMD EPYC), summing to 18 h.", "VASP, PBEsol single point, unfinished (52 atoms, 64 k-points, spin-polarised): 10 h on 32 vCPUs (AMD EPYC).", "VASP, PBEsol single point with band energies (52 atoms, 64 k-points, bands at 64 k-points, spin-polarised): 4.7 h on 32 vCPUs (AMD EPYC).", "Together these used 1768 vCPU-hours."]}}